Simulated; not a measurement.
{"formula": "BaWO4", "space_group": "P2_1/c", "property": "point defect", "of": {"defect": "Nb on W's site", "site": ["W", "4e", 0.0112, 0.1563, 0.4186]}, "method": {"name": "r²SCAN supercell at one k-point, searched from several starting structures in PBEsol, relaxed in VASP, given its energies by single points in our DFT code, corrected for its size, and set against HSE06's band edges", "program": "VASP 6.6.1 for the supercells' structures, with our DFT code for their energies, our DFT code for the band edges and the permittivity, and pydefect 0.10.1 for the correction", "known_error": "Twenty-four acceptors' levels were 0.26 eV from measured ones on average, and mostly too deep; formation energies were 0.5 eV off for Schottky and Frenkel pairs, nearly all in halides, and a like calculation of neutral oxygen vacancies was 0.8 eV off. All those tests but the oxygen vacancies' had VASP's energies for the supercells, and not our DFT code's. The cells weren't relaxed again in our DFT code, which would usually change the energies only slightly. A capture's relaxation and emission peak are more sensitive to that."}, "notes": ["Where Nb has a partly filled d or f shell, its levels are less sure, since r²SCAN misplaces such a shell.", "This Nb has no valence electron left to give once the defect's charge is −1, so at +1 the further holes are on the host's atoms. Only the nearest neighbours are listed, so longer bonds may be left out. In such a compound of W, HSE06's gap may be too wide as well as too narrow, and the levels' depths err with it. The edges' error also passes into the formation energies of charged states, and of those with a shallow or localised carrier.", "The remaining notes are on the crystal's structure and ground state.", "A real form can lie above another if it is made at high pressure or temperature. DFT can also misrank two forms, as r²SCAN puts rutile above anatase, and hcp Co above bcc.", "In a wide-gap oxide of Ti, V, Nb, Ta, Mo or W, the gap in r²SCAN is typically 0 to 15% below the measured edge of absorption, by our tests."], "structure": {"cell": {"a": 7.513, "b": 7.168, "c": 14.758, "beta": 116.23}, "sites": [["Ba", "4e", -0.0002, 0.1539, 0.1574], ["Ba", "4e", 0.4969, 0.5633, 0.8536], ["W", "4e", 0.0112, 0.1563, 0.4186], ["W", "4e", 0.4269, 0.5546, 0.5838], ["O", "4e", 0.1237, 0.0736, 0.5746], ["O", "4e", 0.1437, 0.7515, 0.7056], ["O", "4e", 0.1606, 0.1358, 0.974], ["O", "4e", 0.1779, 0.0232, 0.3875], ["O", "4e", 0.2235, 0.7264, 0.5465], ["O", "4e", 0.3797, 0.0856, 0.1718], ["O", "4e", 0.374, 0.1885, 0.83], ["O", "4e", 0.4223, 0.635, 0.4464]], "relaxed_in": "r²SCAN", "starting_structure": "a calculated one from the Materials Project"}, "values": {"host_band_gap_eV": 5.13, "stable_charges": null, "transition_levels": [{"charges": "+2/+1", "above_valence_band_eV": null, "below_conduction_band_eV": null}, {"charges": "+1/-1", "above_valence_band_eV": null, "below_conduction_band_eV": null}], "formation_energy_with_fermi_level_at_valence_band_top_eV": {"+2": null, "+1": null, "0": 1.69, "-1": 2.99}, "formation_energy_with_fermi_level_in_mid_gap_eV": 0.42, "growth_for_these_energies": {"favours_the_defect": "most", "chemical_potentials_from_elements_at_0_K_eV": {"Nb": -7.82, "W": -6.79}, "in_equilibrium_with": ["O₂ gas at 1000 K and 1 bar", "solid BaNb₂O₆ from the Materials Project", "solid Ba₅Nb₄O₁₅ from the Materials Project"]}, "unpaired_electrons": {"+2": null, "+1": null, "-1": 0}, "capture_of_a_carrier": {"charge_before": 0, "captures": "electron", "zero_phonon_line_eV": 3.84, "relaxation_energy_eV": 1.47, "mean_phonon_energy_meV": 58, "huang_rhys_factor": 25.2, "classical_barrier_to_nonradiative_capture_eV": 0.95, "emission_peak_if_radiative_eV": 2.36, "emission_width_at_300_K_eV": 0.77}}, "ground_state": {"method": "r²SCAN", "program": "our DFT code", "energy_above_hull_meV_per_atom": 35, "magnetic_order": "none"}, "notes_on_the_results": {"notes": ["Charges from +3 to −1 were calculated, in a supercell of 96 atoms whose images lie 10.4 Å apart. There, at one mean-value k-point, away from Γ, VASP relaxed 16 defect structures with PBEsol, and then, with r²SCAN, the best at each charge that the defect held. A relaxation stops, often at its first step in the second functional, once it is predicted to gain under 4 meV more in the first or 8 meV in the second, and that gain is counted. One that runs out of steps may have up to 50 meV left. The size correction (after Kumagai and Oba) uses a static permittivity of 13.5 to 18.4 by axis. Of two sites it is on the one that is lowest at a charge of −1, by 0.04 eV in PBEsol. Its other charges were started only there, and on another site its levels may differ.", "Aligned by the mean electrostatic potential, HSE06's valence-band top lies 0.71 eV below r²SCAN's, and its conduction-band bottom 0.41 eV above r²SCAN's, whose gap is 4.02 eV with the supercell's settings. These values leave out spin–orbit coupling, which narrows the ground state's gap by 0.06 eV. Unless it is said below, a deep level stays put while those edges move, so its depth changes by that edge's shift.", "The formation energies and levels are from single points in our DFT code with r²SCAN, at the same k-point, on the structures that VASP relaxed: the perfect cell's and the defect's at charges of +3, +2, +1, 0 and −1. The elements' energies are our DFT code's too, as the chemical potentials are. The structures, the spins, the orbitals that decide which states count and the relaxation that follows a capture are VASP's. So are r²SCAN's own gap and band edges above, and the energy by which the perfect crystal traps a carrier, which therefore compares only roughly with the energies here.", "At a charge of −1, it has 6 O at 1.87 to 2.29 Å, where W had 6 O at 1.79 to 2.21 Å. At a charge of +1, it has 6 O at 1.86 to 2.06 Å, where W had 5 O at 1.79 to 2.15 Å, and lies 0.4 Å off the site, and 2 O atoms have moved 0.7 to 0.8 Å off their sites, and two O have formed a bond of 1.52 Å. At a charge of +2, with one unpaired electron and 90% of the atoms' spin on two O, it has 6 O at 1.85 to 2.24 Å, where W had 5 O at 1.79 to 2.15 Å, and lies 0.6 Å off the site, and one O atom has moved 1.0 Å off its site, and two O have formed a bond of 1.35 Å.", "At a charge of 0 the defect can capture an electron from the conduction-band bottom, which frees 3.84 eV. The atoms then move, by 4.9 amu^½ Å in mass-weighted distance, and give 1.47 eV to phonons, so the emission peaks at 2.36 eV. Of that relaxation, 0.30 eV is the correction for the cell's size, mostly for the ions' polarisation beyond it. The motion and its forces are only those within the cell. By the forces that set off that motion, the phonons' mean energy is 58 meV, and so the Huang–Rhys factor is 25. That makes the band 0.69 eV wide at half its height in the cold, and 0.77 eV at 300 K. The two states' parabolas cross 0.95 eV up, which is the classical barrier to capture without light. Any error in HSE06's gap passes into these energies. This capture is at the level (0/−1), 1.30 eV above the valence-band top and 3.84 eV below the conduction-band bottom. That isn't among the levels above, since the state at a charge of 0 misses being stable by 0.01 eV where it comes nearest. In that state, with one unpaired electron and 86% of the atoms' spin on two O, it has 6 O at 1.86 to 2.27 Å, where W had 6 O at 1.79 to 2.21 Å. Stiff modes rule the phonons' mean energy, so the Huang–Rhys factor is a lower bound. This isn't the light of a transition within Nb's own d or f shells, which wasn't calculated. The electron is taken from its band's edge, though by this method it first traps itself in this crystal, by 0.61 eV, which would lower the zero-phonon line by as much. In our tests in GaN, this method's emission peaks were 0.15 to 0.9 eV too low.", "O₂ is taken as no richer than at 1000 K and 1 bar, and all else is at 0 K. With the Fermi level near enough to the valence-band top, or less than 2.15 eV below the conduction-band bottom, its energy is below zero, so it would form until it had pushed the Fermi level back.", "With two or more holes, this defect may have a lower structure than the search found, since two O atoms can then bond, and not every pair was tried. So the values that this is likeliest to change aren't given, and the others are for the structures that were found.", "The remaining notes are on the crystal's structure and ground state.", "The crystal lies 35 meV per atom above another structure of this formula, one from the Materials Project in space group I4_1/a."]}, "run_times": {"this_property": ["Our DFT code, r²SCAN single point (48 atoms, 18 k-points): 12 s on 16 vCPUs (AMD EPYC).", "Our DFT code, r²SCAN single point, 6 runs (96 atoms, 1 k-point): from 58 s to 7.0 min (charged cell) on 4 vCPUs (Intel Xeon), summing to 17 min.", "Our DFT code, HSE06 single point with band energies (48 atoms, 8 k-points, bands at 1 k-point): 2.3 min on 32 vCPUs (AMD EPYC).", "Our DFT code, r²SCAN single point with band energies (48 atoms, 32 k-points, bands at 4 k-points): 16 s on 16 vCPUs (AMD EPYC).", "Our DFT code, r²SCAN DFPT Γ-point phonons, permittivity and Born charges with their ground state (48 atoms, 18 k-points, further k-points of its own for the field's response): 4.6 min on 16 vCPUs (AMD EPYC).", "pydefect, finite-size charge corrections, 19 runs: 2 to 5 s each on 4 vCPUs, summing to 57 s.", "Its runs, timed or not, include those on the perfect crystal, and any on an element, but not those behind its hull of competing phases."]}}